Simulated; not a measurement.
{"formula": "Bi6VO12", "space_group": "R-3", "property": "Raman spectrum", "method": {"name": "harmonic modes at Γ, from force constants by perturbation theory in r²SCAN", "program": "The DFT code, with our own scripts for the modes and their symmetries", "known_error": "In our tests on 8 metals, half of 23 measured Raman lines were met within 2.1%, but three were 13 to 15% off; none of those crystals had an imaginary mode at Γ."}, "notes": ["Only a few kinds of bond are examined in naming a mode's motion, so it may also stretch others.", "The lines' areas aren't calculated.", "An imaginary frequency means that in r²SCAN the crystal would distort along that vibration.", "The k-points can move a metal's low modes far: in our tests a denser mesh raised one by half in one metal, and made a large imaginary one real in another.", "Wavevectors q are in the reciprocal axes of the conventional cell.", "The vibrations are calculated without spin–orbit coupling, which can shift them with such heavy atoms."], "caution": "Some of these results are doubtful; see the notes after them.", "values": {"lines_allowed_by_symmetry": 18, "strongest_line_cm-1": null, "strongest_line_percent_of_area": null, "strongest_line_efficiency_1e-9_per_cm_per_sr": null, "total_efficiency_1e-9_per_cm_per_sr": null, "lines": [{"frequency_cm-1": 66, "symmetry": "Eg", "kinetic_energy_and_motion": "Bi 94%"}, {"frequency_cm-1": 73, "symmetry": "Ag", "kinetic_energy_and_motion": "Bi 98%"}, {"frequency_cm-1": 90, "symmetry": "Ag", "kinetic_energy_and_motion": "Bi 97%"}, {"frequency_cm-1": 100, "symmetry": "Eg", "kinetic_energy_and_motion": "Bi 93%"}, {"frequency_cm-1": 134, "symmetry": "Ag", "kinetic_energy_and_motion": "Bi 84%, O 16%"}, {"frequency_cm-1": 139, "symmetry": "Eg", "kinetic_energy_and_motion": "Bi 81%, O 19%"}, {"frequency_cm-1": 168, "symmetry": "Ag", "kinetic_energy_and_motion": "O 86%; turns VO₆ groups"}, {"frequency_cm-1": 173, "symmetry": "Eg", "kinetic_energy_and_motion": "O 93%"}, {"frequency_cm-1": 206, "symmetry": "Eg", "kinetic_energy_and_motion": "O 89%; turns VO₆ groups"}, {"frequency_cm-1": 250, "symmetry": "Eg", "kinetic_energy_and_motion": "O 90%; stretches Bi–O"}, {"frequency_cm-1": 295, "symmetry": "Ag", "kinetic_energy_and_motion": "O 97%"}, {"frequency_cm-1": 344, "symmetry": "Eg", "kinetic_energy_and_motion": "O 99%; bends VO₆ groups"}, {"frequency_cm-1": 345, "symmetry": "Ag", "kinetic_energy_and_motion": "O 98%; stretches Bi–O"}, {"frequency_cm-1": 379, "symmetry": "Ag", "kinetic_energy_and_motion": "O 100%; bends VO₆ groups"}, {"frequency_cm-1": 448, "symmetry": "Eg", "kinetic_energy_and_motion": "O 100%; stretches V–O antisymmetrically"}, {"frequency_cm-1": 481, "symmetry": "Ag", "kinetic_energy_and_motion": "O 98%; stretches Bi–O"}, {"frequency_cm-1": 498, "symmetry": "Eg", "kinetic_energy_and_motion": "O 98%; stretches Bi–O"}, {"frequency_cm-1": 695, "symmetry": "Ag", "kinetic_energy_and_motion": "O 100%; stretches V–O symmetrically"}], "optical_modes_by_where_symmetry_allows_them": {"Raman": "9Ag + 9Eg", "infrared": "9Au + 9Eu"}}, "structure": {"cell": {"a": 10.185, "c": 9.321}, "sites": [["Bi", "18f", 0.0494, 0.2452, 0.6642], ["V", "3a", 0, 0, 0], ["O", "18f", 0.0419, 0.1713, 0.8865], ["O", "18f", 0.0408, 0.2048, 0.3869]], "relaxed_in": "r²SCAN", "starting_structure": "a calculated one from the Alexandria database"}, "ground_state": {"method": "r²SCAN", "program": "dft", "energy_above_hull_meV_per_atom": 103, "magnetic_order": "none"}, "notes_on_the_results": {"notes": ["In r²SCAN the crystal has no gap, so any laser would be in resonance.", "An imaginary mode, Eu at 117i cm⁻¹, isn't Raman-active, and so isn't among the lines.", "Its harmonic spectrum, by frozen waves, has a mode of 155i cm⁻¹ at q = (1/2, 0, 1/2), so the crystal may distort at 0 K, and all of this is for the undistorted structure.", "The remaining notes are on the crystal's structure and ground state.", "By learned potentials' estimate, a mixture with Bi₃VO₇ (from OQMD, space group P-1), which is large and not calculated here, lies about 6 meV per atom below the lowest calculated mixture of competing phases. That is too little for an estimate to count, so the energy above the hull may be too low. The estimate rests on a structure that a learned potential relaxed, and DFT didn't.", "The ground state's Fermi level lies about 0.3 eV below a gap of about 1.5 eV, with 1 hole between them for every 19 atoms."]}, "run_times": {"this_property": ["r²SCAN DFPT Γ-point phonons with their ground state (19 atoms, 325 k-points): 86 min on 16 vCPUs (Intel Xeon)."]}}